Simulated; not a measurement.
{"material": "amorphous Si₆₈H₃₂ at 1.885 g/cm³", "nominal_atomic_percent": {"H": 32.0, "Si": 68.0}, "how_its_cells_were_made": "Learned potentials (NEPs) cooled 6 melts of about 131 atoms (starting temperature 2100 to 2400 K) at 4.8 to 330 K/ps, at the stated density. Of several coolings of each, the amorphous one of lowest energy was annealed by the learned potential PET-MAD. The amorphous ones were 6 from NEP89. VASP, in r²SCAN+rVV10 without spin, then relaxed each glass's atoms at 0 K. Springs hindered gas molecules from forming while it was hot. The density is an input. So fast a quench leaves far more dangling bonds than a real film has, and the composition may really crystallise or unmix.", "caution": "Some of these results are doubtful; see the notes after them.", "cell": "Number 6 of 6. One cell's values scatter about the glass's.", "atoms_in_the_cell": {"H": 42, "Si": 89}, "structure": {"method": "A learned potential's quench, last relaxed in r²SCAN+rVV10 by our DFT code.", "cubic_cell_side_angstrom": 13.083, "positions_angstrom": {"H": [[7.83, 11.77, 6.38], [2.01, 12.33, 6.47], [9.6, 11.05, 1.98], [8.96, 12.59, 12.42], [9.55, 1.87, 10.81], [9.66, 12.64, 3.92], [2.45, 9.27, 6.34], [0.34, 10.79, 5.63], [11.89, 4.46, 0.94], [8.84, 2.84, 12.77], [8.41, 7.69, 3.14], [10.86, 3.14, 12.42], [5.57, 7.34, 2.19], [3.55, 4.44, 2.86], [11.88, 0.2, 0.17], [9.15, 10.33, 7.71], [12.82, 1.52, 5.23], [0.2, 1.2, 2.93], [3.08, 1.67, 10.15], [9.63, 4.27, 10.63], [7.32, 1.05, 1.53], [9.45, 0.26, 7.45], [12.68, 11.21, 2.55], [3.5, 10.93, 10.81], [2.13, 3.4, 9.68], [10.05, 11.11, 5.48], [2.14, 11.86, 3.11], [2.49, 1.47, 7.69], [7.34, 7.51, 0.99], [9.8, 3.01, 1.95], [9.43, 5.9, 12.83], [4.23, 12.89, 8.23], [7.18, 5.08, 3.01], [8.93, 3.99, 7.94], [11.53, 5.53, 11.37], [10.25, 9.64, 3.58], [8.78, 12.84, 9.73], [7.65, 3.96, 1.46], [11.59, 2.18, 3.3], [11.72, 12.88, 6.89], [6.45, 9.07, 4.64], [6.92, 10.93, 4.07]], "Si": [[9.37, 7.98, 5.96], [2.81, 10.55, 4.09], [10.95, 8.49, 11.91], [3.0, 1.49, 4.5], [2.25, 7.53, 11.86], [11.0, 12.75, 8.2], [5.67, 2.18, 13.0], [1.1, 3.99, 10.6], [6.32, 1.82, 9.16], [7.06, 8.35, 5.79], [4.66, 9.99, 10.81], [0.68, 8.37, 3.51], [9.05, 7.22, 8.21], [7.57, 3.49, 0.06], [7.31, 12.79, 9.45], [12.13, 9.16, 7.95], [9.71, 4.29, 4.87], [6.58, 4.92, 11.63], [10.34, 10.56, 8.59], [0.9, 10.01, 9.11], [2.35, 8.7, 7.74], [4.42, 4.61, 9.39], [4.47, 8.81, 8.74], [12.49, 6.28, 3.47], [8.53, 8.06, 1.7], [10.42, 3.06, 11.0], [1.41, 6.19, 0.58], [5.83, 3.25, 5.14], [8.37, 11.21, 12.3], [3.11, 12.44, 5.44], [1.51, 6.41, 7.79], [7.17, 5.82, 8.02], [4.4, 5.07, 5.68], [6.42, 7.21, 11.23], [6.25, 1.65, 6.83], [12.36, 2.73, 9.8], [10.18, 2.6, 3.33], [4.53, 8.17, 12.32], [10.92, 6.25, 5.2], [10.19, 7.0, 0.43], [9.48, 9.88, 10.7], [6.41, 6.17, 5.86], [6.59, 11.33, 2.67], [4.92, 12.78, 6.89], [1.52, 12.04, 11.56], [11.96, 3.46, 7.6], [12.35, 5.74, 7.11], [8.59, 1.25, 6.45], [1.23, 9.66, 11.42], [12.15, 5.91, 1.2], [0.32, 10.12, 1.81], [4.31, 4.05, 11.69], [4.45, 3.3, 1.52], [2.46, 11.26, 1.64], [12.41, 10.09, 12.69], [8.38, 10.4, 1.42], [5.34, 6.73, 9.24], [2.47, 7.13, 2.52], [11.28, 7.05, 8.63], [2.45, 2.2, 0.98], [1.38, 12.4, 9.17], [2.87, 5.29, 3.92], [2.13, 4.06, 12.7], [1.3, 2.21, 2.97], [3.07, 4.61, 7.49], [12.06, 6.79, 10.75], [9.73, 3.24, 6.93], [4.97, 0.12, 12.28], [12.39, 0.34, 9.94], [7.85, 8.53, 9.75], [1.18, 6.3, 10.14], [6.74, 4.06, 9.45], [2.41, 2.5, 6.61], [0.72, 4.29, 4.07], [12.31, 12.42, 12.1], [7.49, 4.73, 4.43], [2.82, 13.08, 0.13], [5.04, 1.97, 3.39], [6.86, 0.56, 2.87], [4.46, 10.31, 2.46], [4.43, 8.14, 1.64], [0.23, 2.78, 5.87], [6.82, 11.6, 7.47], [6.54, 9.36, 7.88], [4.49, 1.73, 10.64], [12.77, 9.44, 5.58], [8.87, 0.81, 4.13], [10.53, 9.78, 5.04], [6.33, 11.61, 11.24]]}}, "density": {"method": "It's an input.", "g_per_cm3": 1.89}, "pressure": {"method": "The static pressure at that density, in r²SCAN+rVV10 by our DFT code.", "known_error": "It was within 1.5 GPa of VASP's in 19 films. It depends on the quench, and isn't a prediction of a deposited film's stress.", "gpa": 0.3}, "thermal_conductivity": {"method": "Calculated by the harmonic theory of Allen and Feldman, in r²SCAN+rVV10 without spin, by our plane-wave PAW DFT code. That relaxed the cell's atoms again at its volume, to 0.003 eV/Å, and found its force constants by perturbation theory, at 500 eV and the k-point (¼, ¼, ¼). They were interpolated to 4×4×4 wavevectors. The long-ranged forces of the Born charges are left out in this cell, where the filled and empty levels at that k-point, which may be a defect's, lie within 0.5 eV, and the levels there are smeared by 0.05 eV. A mode's diffusivity sums its couplings to the others by the heat flux, and we gave that sum's delta function a Gaussian's standard deviation of 1.1 meV, which is four spacings of the lower half of the modes. The modes have Bose–Einstein statistics, and the structure is frozen at every temperature. Anharmonicity, the long free paths of sound waves, any electrons' heat and a film's interfaces are left out.", "known_error": "It failed its check, and can read far too low. For 17 films of silicon nitride, silicon and carbon at room temperature, it gave a median 0.7 of the measured value, and 0.4 to 1.0 for eight in ten. It told them apart no better than one constant does. Hydrogenated silicon came out at a third of the measured value, and a bulk diamond-like carbon at under a tenth. Three carbon films read 0.8 to 1.5 at room temperature, and 0.4 to 0.9 at 100 K.", "at_300_k_w_per_m_k": 0.466, "along_x_y_and_z_at_300_k_w_per_m_k": [0.461, 0.482, 0.456], "by_temperature_w_per_m_k": {"100 K": 0.291, "150 K": 0.369, "200 K": 0.417, "250 K": 0.447, "300 K": 0.466, "400 K": 0.489, "500 K": 0.5, "600 K": 0.507}}, "notes_on_the_results": {"caution": ["Some or all of this glass's cells have partly unmixed, into domains about as wide as a cell. So the values can depend on the cell's size, and needn't be a uniform glass's."]}, "run_times": ["r²SCAN+rVV10 relaxation, perturbation theory and Allen–Feldman sums in our DFT code (131 atoms): 2,012 s on 16 vCPUs (AMD EPYC)."]}